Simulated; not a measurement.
{"series": "A vacancy at the 90° Shockley partial (single period) in diamond-cubic elements", "what_changes": "the host", "about": "These values are gathered from the members' own records, and the series may have further members that aren't given here. A pair of members is compared in the methods that have both. The methods disagree on it if two put it in opposite orders, each by more than any stated margin, and it's otherwise too close to tell if one is within that margin. Signs are counted likewise. A percentage is null where the mean size is within the margin. Agreement between methods doesn't show that they're right.", "quantities": [{"quantity": "the binding energy at the best place found, with the Fermi level at mid-gap unless a note says otherwise, in eV (positive for attraction)", "methods_and_checks": ["Plane-wave PAW DFT, on periodic arrays of dislocations 1 to 4 nm apart. r²SCAN relaxed the structures, and the other methods are single points. This kind of calculation missed its small check against measurements. In Si, r²SCAN binds neutral O 44% and neutral B 90% more strongly than measured, and neutral Au 53% more weakly, though measurements average over sites. A weaker check of sites, mostly against images of nitride alloys, passed with 9 of 10: in eight cases in GaN, AlN and diamond (four from one experiment) r²SCAN puts the solute on the observed side of the core, as its size alone would, and in GaN it picks the dislocation that gathers more Al, but not the one that gathers more Mg. Binding energies in other hosts, and the charge levels, are unchecked."], "members": [{"member": "Si", "note": "Its record lists doubts.", "r²SCAN": 2.59, "HSE06": 2.73, "dielectric-dependent r²SCAN hybrid": 2.7}, {"member": "Ge", "note": "Its charge is −1 at the core and −2 in the perfect crystal. Its record lists doubts.", "r²SCAN": 1.93, "HSE06": 2.05, "dielectric-dependent r²SCAN hybrid": 2.02}], "agreement": {"margin": 0.03, "all methods": {"on_each_member's_sign": {"agree": 2, "disagree": 0}, "on_each_pair's_order": {"agree": 1, "disagree": 0}}, "HSE06 against r²SCAN": {"on_each_member's_sign": {"agree": 2, "disagree": 0}, "on_each_pair's_order": {"agree": 1, "disagree": 0}, "mean_difference": 0.13, "mean_absolute_difference_as_percent_of_the_mean_size": 5.8, "mean_absolute_difference_in_changes_between_members_as_percent_of_their_mean_size": 3.0}, "dielectric-dependent r²SCAN hybrid against r²SCAN": {"on_each_member's_sign": {"agree": 2, "disagree": 0}, "on_each_pair's_order": {"agree": 1, "disagree": 0}, "mean_difference": 0.1, "mean_absolute_difference_as_percent_of_the_mean_size": 4.4, "mean_absolute_difference_in_changes_between_members_as_percent_of_their_mean_size": 3.0}}}]}